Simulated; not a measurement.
{"material": "Mg₂Cu on 6H-SiC(0001)", "family": "contacts to silicon carbide", "design": {"semiconductor": "6H-SiC", "face": "(0001)", "contact": "Mg2Cu"}, "name": "Mg₂Cu on 6H-SiC(0001)", "semiconductor": "6H-SiC", "semiconductor_face": "(0001)", "contact": "Mg2Cu", "contact_structure": "relaxed from COD 1525235", "contact_space_group": "Fddd", "spin": "none, so any magnetic order is left out", "terminating_element": null, "segregated_element": null, "method": "Periodic cells of alternating semiconductor and contact, each with two interfaces and its own orientation of the contact, which takes the strain. The learned potential PET-MAD chose each cell's endings and arrangement. Our DFT code then relaxed all but the semiconductor's middle in r²SCAN (PAW, 480 eV). A barrier joins r²SCAN's Fermi level to the bulk's HSE06 band edges through the electrostatic potential in that middle, with spin–orbit coupling in the valence edge. It is the named face's, and the interface energy is the mean of that face's and the opposite one's. The interface energy is against the bulk semiconductor and the strained contact, whose strain energy is the learned potential's, at the chemical potentials given, which are in the middle of any range that is left free, and against the pure element for any added atoms. That with no reservoir has each cell at the potentials that favour it least, of those that the two crystals allow. A relaxation has settled once its forces are under 0.12 eV/Å and the next step promises under 0.03 eV, or once they are under 0.35 eV/Å and two steps have gained under 0.03 eV.", "check_against_measurements": {"summary": "This method failed its comparison with measurements on such contacts. Against 8 published barriers of cleanly laid or reacted contacts on bare 6H-SiC, it was 0.39 eV off (root mean square), and 0.18 eV too high on average. Seven more, on oxygen-covered 3C-SiC, were 0.71 eV too low. Over all 15, the difference between two contacts was 0.51 eV off, which is worse than the 0.41 eV of predicting none, and had the right sign in only 12 of 23 pairs that differ by 0.2 eV or more. Most compounds, and interface energies, are unchecked. The calculated gaps are 0.11 to 0.14 eV under the measured ones in Hara's thesis (Kyoto University). So these values are this method's, and aren't known to be a real contact's.", "properties": {}}, "notes": ["with one cell, the barrier is that of the arrangement found, and another search could give a different one", "on this polar face the barrier is rough, as the potential's slope in the semiconductor's middle is followed in a straight line to the face", "every interface is clean and at 0 K; the search lets the outer 3 to 4 Å of each crystal mix, which for a reactive metal can take up most or all of the contact, as that may be only 11 Å thick", "the search is short and can miss the lowest arrangement, and the barriers have no image lowering or band bending", "the k-mesh is shifted to leave out the zone's centre, so states at a band's very edge aren't sampled; a negative barrier means that the Fermi level lies in the band, and its size is rough", "VASP supplied the band edges' small steps from the k-mesh to the true extrema, and the spin–orbit shift", "the search could add or remove outer atoms, so the element that meets the contact needn't be the one that usually ends this face"], "electron_barrier_eV": 1.29, "hole_barrier_eV": 1.62, "hse06_band_gap_eV": 2.91, "interface_energy_J_per_m2": 1.31, "interface_energy_with_no_reservoir_J_per_m2": 1.35, "values_are": "means over the cells", "cells_without_a_result": 0, "barrier_standard_error_eV": 0.27, "barrier_standard_error_is": "from the 0.27 eV by which such a contact's cells usually scatter", "chemical_potentials_against_the_elements_eV": {"Si": -0.36, "C": -0.36, "Mg": -0.07, "Cu": -0.15}, "cells": [{"contact_face": "(001)", "contact_strains_percent": [3.1, 2.0], "area_angstrom2": 24.6, "formula": "C27Cu6Mg14Si27", "electron_barrier_eV": 1.29, "hole_barrier_eV": 1.62, "interface_energy_J_per_m2": 1.31, "rough_electron_barrier_at_the_opposite_face_eV": 1.66, "k_mesh": [6, 6, 1], "largest_force_eV_per_angstrom": 0.05, "relaxation_settled": true, "thickest_mixed_layer_angstrom": 0.0, "contact_atoms": 20, "contact_atoms_over_3.6_angstrom_from_the_semiconductors": 15, "structure_from_the_learned_potential": {"lattice_angstrom": [[0.0, 5.329, 0.0], [-4.615, -2.664, 0.0], [-0.815, -1.352, 37.784]], "species": ["Mg", "Cu", "Cu", "Mg", "Mg", "Mg", "C", "C", "C", "Si", "Si", "Si", "C", "C", "C", "Si", "Si", "Si", "C", "C", "C", "Si", "Si", "Si", "C", "C", "C", "Si", "Si", "Si", "C", "C", "C", "Si", "Si", "Si", "C", "C", "C", "Si", "Si", "Si", "C", "C", "C", "Si", "Si", "Si", "C", "C", "C", "Si", "Si", "Si", "C", "C", "C", "Si", "Si", "Si", "Mg", "Mg", "Mg", "Cu", "Cu", "Mg", "Mg", "Mg", "Mg", "Cu", "Cu", "Mg", "Mg", "Mg"], "cartesian_positions_angstrom": [[-0.75, 1.338, -14.729], [-3.066, 2.667, -14.098], [-0.763, 3.999, -14.081], [-3.052, 0.008, -12.964], [-4.599, 2.641, -11.912], [-1.554, 2.684, -11.913], [-1.526, 0.897, -10.445], [-0.023, 3.556, -10.421], [-3.074, 3.527, -10.415], [-3.084, 1.738, -9.769], [-4.587, -0.876, -9.776], [-1.568, -0.87, -9.776], [-3.071, 1.774, -7.877], [-4.61, -0.892, -7.884], [-1.556, -0.886, -7.888], [-1.532, 2.665, -7.251], [-4.622, 2.657, -7.263], [-3.084, 0.001, -7.236], [-3.08, -0.002, -5.338], [-0.001, -0.001, -5.356], [-1.542, 2.664, -5.344], [-0.002, 1.773, -4.725], [-1.538, 4.441, -4.726], [-3.08, 1.776, -4.725], [0.0, 1.776, -2.831], [-1.538, 4.441, -2.831], [-3.077, 1.776, -2.831], [-1.538, 0.888, -2.204], [-3.077, -1.776, -2.204], [0.0, 3.553, -2.204], [-1.538, 0.888, -0.317], [-3.077, -1.776, -0.317], [0.0, 3.553, -0.317], [-3.077, 0.0, 0.314], [0.0, 0.0, 0.314], [-1.538, 2.664, 0.314], [-3.077, 0.0, 2.206], [0.0, 0.0, 2.206], [-1.538, 2.664, 2.206], [-1.538, 0.888, 2.831], [-3.077, -1.776, 2.831], [0.0, 3.553, 2.831], [-1.535, 0.882, 4.73], [-3.079, -1.776, 4.731], [0.001, 3.552, 4.73], [-0.002, 1.776, 5.352], [-1.539, 4.435, 5.354], [-3.073, 1.774, 5.346], [-3.077, 1.784, 7.242], [-4.616, -0.883, 7.252], [-1.542, 4.446, 7.254], [-4.616, 2.668, 7.867], [-3.078, 0.01, 7.868], [-1.541, 2.668, 7.876], [-3.08, 0.007, 9.766], [-4.617, 2.671, 9.766], [-1.546, 2.67, 9.789], [-0.006, 1.786, 10.428], [-1.539, 4.443, 10.429], [-3.08, 1.782, 10.442], [-0.027, -0.001, 12.606], [-3.084, -0.024, 12.606], [-1.574, 2.644, 13.818], [-3.881, -1.346, 14.776], [-1.565, -0.021, 14.793], [-3.877, 1.313, 15.452], [-2.354, -1.351, 17.008], [-0.795, 1.314, 17.01], [-3.88, 1.32, 18.533], [-1.571, 2.652, 19.218], [-3.879, -1.344, 19.269], [-1.573, -0.013, 19.968], [-3.099, 2.651, 21.479], [-0.045, 2.652, 21.48]]}, "structure_relaxed_in_r2scan": {"lattice_angstrom": [[0.0, 5.329, 0.0], [-4.615, -2.664, 0.0], [-0.875, -1.327, 37.865]], "species": ["Mg", "Cu", "Cu", "Mg", "Mg", "Mg", "C", "C", "C", "Si", "Si", "Si", "C", "C", "C", "Si", "Si", "Si", "C", "C", "C", "Si", "Si", "Si", "C", "C", "C", "Si", "Si", "Si", "C", "C", "C", "Si", "Si", "Si", "C", "C", "C", "Si", "Si", "Si", "C", "C", "C", "Si", "Si", "Si", "C", "C", "C", "Si", "Si", "Si", "C", "C", "C", "Si", "Si", "Si", "Mg", "Mg", "Mg", "Cu", "Cu", "Mg", "Mg", "Mg", "Mg", "Cu", "Cu", "Mg", "Mg", "Mg"], "cartesian_positions_angstrom": [[-0.727, 1.346, -14.77], [-3.039, 2.69, -14.13], [-0.731, 4.006, -14.101], [-3.031, 0.027, -13.035], [-4.593, 2.655, -11.893], [-1.547, 2.685, -11.892], [-1.529, 0.896, -10.423], [-0.031, 3.56, -10.4], [-3.088, 3.526, -10.397], [-3.085, 1.741, -9.759], [-4.597, -0.877, -9.762], [-1.576, -0.875, -9.761], [-3.082, 1.764, -7.866], [-4.617, -0.887, -7.867], [-1.551, -0.885, -7.867], [-1.544, 2.662, -7.245], [-4.621, 2.662, -7.244], [-3.083, -0.003, -7.228], [-3.08, -0.002, -5.337], [-0.003, -0.001, -5.346], [-1.542, 2.663, -5.347], [-0.004, 1.775, -4.72], [-1.54, 4.439, -4.72], [-3.079, 1.776, -4.72], [0.0, 1.776, -2.831], [-1.538, 4.441, -2.831], [-3.077, 1.776, -2.831], [-1.538, 0.888, -2.204], [-3.077, -1.776, -2.204], [0.0, 3.553, -2.204], [-1.538, 0.888, -0.317], [-3.077, -1.776, -0.317], [0.0, 3.553, -0.317], [-3.077, 0.0, 0.314], [0.0, 0.0, 0.314], [-1.538, 2.664, 0.314], [-3.077, 0.0, 2.206], [0.0, 0.0, 2.206], [-1.538, 2.664, 2.206], [-1.538, 0.888, 2.831], [-3.077, -1.776, 2.831], [0.0, 3.553, 2.831], [-1.537, 0.888, 4.719], [-3.076, -1.775, 4.719], [0.003, 3.554, 4.719], [0.0, 1.779, 5.346], [-1.536, 4.44, 5.346], [-3.073, 1.779, 5.345], [-3.07, 1.781, 7.234], [-4.614, -0.883, 7.235], [-1.534, 4.44, 7.236], [-4.61, 2.668, 7.857], [-3.072, 0.004, 7.857], [-1.536, 2.666, 7.878], [-3.072, 0.004, 9.747], [-4.608, 2.667, 9.748], [-1.536, 2.666, 9.793], [0.006, 1.778, 10.406], [-1.534, 4.446, 10.412], [-3.078, 1.775, 10.423], [-0.034, -0.012, 12.585], [-3.083, -0.028, 12.585], [-1.583, 2.627, 13.863], [-3.884, -1.357, 14.785], [-1.58, -0.037, 14.819], [-3.888, 1.304, 15.477], [-2.361, -1.372, 17.046], [-0.812, 1.302, 17.041], [-3.88, 1.333, 18.54], [-1.564, 2.646, 19.227], [-3.897, -1.33, 19.312], [-1.581, -0.018, 19.998], [-3.105, 2.676, 21.489], [-0.045, 2.675, 21.503]]}}], "run_times": ["structure search with the learned potential PET-MAD (74 atoms): 445 s on 16 vCPUs (AMD EPYC).", "r²SCAN relaxation in our DFT code (74 atoms): 88 s on 16 vCPUs (Intel Xeon).", "r²SCAN single point in our DFT code (74 atoms): 157 s on 16 vCPUs (Intel Xeon)."]}